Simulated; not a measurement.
{"formula": "CoAsO4", "space_group": "Imma", "property": "refractive index and optical absorption", "method": {"name": "r²SCAN+U by independent particles, moved to HSE06's gap, without excitons, local fields, phonons or spin–orbit coupling", "program": "dft"}, "notes": ["The onsets share the error of HSE06's gap. In our tests on eight compounds of Cr, Fe, Co or Ni without moments, HSE06's gap was always wider than the measured one, by 0.5 to 2.3 eV, about as much as it lay above plain r²SCAN's.", "Coordinates of k are in the reciprocal axes of the conventional cell.", "The remaining notes are on the crystal's structure and ground state.", "In a compound of low-spin Fe, Co or Ni without moments, the gap in r²SCAN+U can be too wide as well as too narrow."], "caution": "Some of these results are doubtful; see the notes after them.", "structure": {"cell": {"a": 5.643, "b": 5.616, "c": 7.886}, "sites": [["Co", "4c", 0.25, 0.25, 0.25], ["As", "4a", 0, 0, 0], ["O", "8h", 0, 0.0236, 0.2282], ["O", "8i", 0.2238, 0.25, 0.0076]], "relaxed_in": "r²SCAN+U (U = 2.3 eV on Co)", "starting_structure": "a calculated one from the Alexandria database"}, "values": {"refractive_index_at_long_wavelengths": 2.09, "electronic_permittivity": 4.38, "refractive_index_at_589_nm": 2.15, "refractive_index_at_589_nm_by_polarisation": {"along a": 2.18, "along b": 2.12, "along c": 2.15}, "birefringence_at_long_wavelengths": 0.049, "birefringence_at_589_nm": 0.063, "abbe_number": 26, "onset_of_direct_absorption_at_1_per_μm_eV": 4.53, "onset_above_band_gap_eV": 0.34, "onset_of_direct_absorption_at_10_per_μm_eV": 4.59, "direct_absorption_at_589_nm_per_μm": 0, "efficiency_of_an_ideal_solar_cell_0.5_μm_thick_by_direct_absorption_percent": 0.0}, "ground_state": {"method": "r²SCAN+U", "program": "dft", "energy_above_hull_meV_per_atom": 86, "magnetic_order": "none"}, "notes_on_the_results": {"notes": ["The shift to HSE06's gap, of 1.40 eV, is probably set by d or f levels. It would then be false for the other transitions, and this spectrum far from the real one.", "Every transition is moved up by 1.40 eV, which makes the least direct gap 4.53 eV, as in HSE06. The band gap in HSE06 is 4.19 eV, and without phonons nothing is absorbed between the two.", "The transition across r²SCAN+U's least direct gap, at a point near k = (0.42, 0.53, 0.06), is weak: its Kane energy 2|p|²/m is 0.32 eV, as a mean over polarisations (0.31 along a, 0.49 along b and 0.16 along c). That is summed over the 2 transitions within about 0.03 eV of the lowest. The first transition at that point whose mean Kane energy is 1 eV or more lies 1.69 eV higher. But absorption is strong just above that gap, so the transition across the least direct gap doesn't describe the edge.", "The polarisations' onsets lie close together: their spread, from where one reaches 1 per μm to where all do, is 0.01 eV.", "Up to 12 eV, the mean ε₂, smoothed by 0.1 eV, has peaks of 2.3 at 4.7 eV, 5.1 at 6.1 eV, 5.9 at 7.5 eV and 2.9 at 10.9 eV.", "If this gap lies between the filled and the empty d levels of Co, HSE06 may overstate it, since in pyrite it sets such levels over 1 eV farther apart than GW does (Zhang and Jiang, 2021, Front. Chem. 9, 747972). The onsets would then be too high, and the index too low.", "The remaining notes are on the crystal's structure and ground state.", "Another structure of this formula, one built by analogy with a form of RhAsO₄, in space group I4_1md, lies 57 meV per atom below the crystal."], "on_the_method": {"known_error": "In our test on pyrite, in which so large a shift was set by d levels, this method put the edge of absorption over 1 eV too high."}}, "run_times": {"this_property": ["HSE06 single point with band energies (12 atoms, 4×4×4 k-mesh, bands at 4 k-points): 15 s on 16 vCPUs (Intel Xeon).", "r²SCAN+U single point with independent-particle optics (12 atoms, 300 k-points, 150-point k-mesh for the optics, 97 bands, k·p interpolation between the k-points): 76 s on 4 vCPUs (Intel Xeon).", "r²SCAN+U single point with independent-particle optics (12 atoms, 300 k-points, 1 k-point for the optics, 28 empty bands): 33 s on 4 vCPUs (Intel Xeon).", "Together these used 11 vCPU-minutes."]}}